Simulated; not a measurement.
{"formula": "Ca3SbAs", "space_group": "Cmce", "property": "refractive index and optical absorption", "method": {"name": "r²SCAN+rVV10 by independent particles, moved to HSE06's gap, without excitons, local fields, phonons or spin–orbit coupling", "program": "dft"}, "notes": ["The remaining notes are on the crystal's structure and ground state.", "The ground state's two gaps alone don't show whether spin–orbit coupling has inverted the bands."], "caution": "Some of these results are doubtful; see the notes after them.", "structure": {"cell": {"a": 13.381, "b": 10.853, "c": 8.15}, "sites": [["Ca", "8f", 0, 0.0722, 0.1833], ["Ca", "16g", 0.1495, 0.1713, 0.5919], ["Sb", "8e", 0.25, 0.0847, 0.25], ["As", "8f", 0, 0.1966, 0.8675]], "relaxed_in": "r²SCAN+rVV10", "starting_structure": "a calculated one from the Alexandria database"}, "values": {"refractive_index_at_589_nm": null, "onset_of_direct_absorption_at_1_per_μm_eV": null}, "ground_state": {"method": "r²SCAN+rVV10", "program": "dft", "energy_above_hull_meV_per_atom": 94, "magnetic_order": "none"}, "notes_on_the_results": {"notes": ["The unshifted direct gap is under 0.15 eV. The dipoles grow as one over that gap, and a shift doesn't shrink them, so the absorption near the edge can be far too high. So none of the figures in these notes is given as a value.", "Optical spectrum by independent particles, in the DFT code with r²SCAN+rVV10, without excitons, local fields, phonons or spin–orbit coupling. Every transition is moved up by 0.15 eV, which makes the least direct gap 0.26 eV, as in HSE06. That is also its band gap.", "The transition across r²SCAN+rVV10's least direct gap, at Γ, is weak: its Kane energy 2|p|²/m is 0.60 eV, as a mean over polarisations (1.8 along a, 0.00 along b and 0.00 along c). The first one at that point whose mean Kane energy is 1 eV or more lies 0.74 eV higher.", "Averaged over polarisations, absorption reaches 1 per μm (10⁴ cm⁻¹) at 0.32 eV, which is 0.06 eV above the band gap of 0.26 eV, and 10 per μm at 2.27 eV. At 589 nm (2.10 eV) it is 6.7 per μm.", "Some polarisation reaches 1 per μm at 0.27 eV, and at 0.59 eV all of them do, a spread of 0.32 eV. By axis, it is first reached at 0.27 eV along a, 0.59 eV along b and 0.44 eV along c.", "Up to 7 eV, the mean ε₂, smoothed by 0.1 eV, has peaks of 3.6 at 1.2 eV and 13 at 3.5 eV.", "With the ions held, the mean permittivity is 11.16 in the static limit, for a long-wave index of 3.34 and a birefringence of 0.382. At 589 nm the mean refractive index is 3.42 (3.34 along a, 3.57 along b and 3.35 along c), with a birefringence of 0.239. That photon's energy lies above the direct gap, so the index there is the real part of a complex one, and can change fast with the wavelength. The mean index rises by 0.5856 from 656 to 486 nm, for an Abbe number of 4.1, which doesn't count, since the crystal absorbs at or near those wavelengths.", "Sunlight (AM1.5G) offers 69.0 mA/cm² above the band gap of 0.26 eV, of which a film 500 nm thick on a mirror, with no reflection at its front, absorbs 65.6. With only the radiative loss of a perfect absorber with that gap, the film's efficiency would be 3.3%.", "The shift exceeds the gap that it corrects, so the strength of the absorption near the edge is uncertain. If p, d or f levels of Sb form a band edge, spin–orbit coupling mixes them, which can brighten a weak or forbidden transition, though not one that parity forbids, and can shrink the spread between polarisations.", "The remaining notes are on the crystal's structure and ground state.", "Another structure of this formula, one from Alexandria in space group Pmmn, lies 88 meV per atom below the crystal.", "In r²SCAN+rVV10, a gap as narrow as this crystal's is often half the real one, or less."], "on_the_method": {"known_error": "Our tests don't cover a spectrum that fails its checks."}}, "run_times": {"this_property": ["HSE06 single point with band energies, 3 runs (20 atoms, 32 k-points): from 67 s (bands at 2 k-points) to 90 s (bands at 4 k-points) on 32 vCPUs (Intel Xeon), summing to 4.0 min.", "r²SCAN+rVV10 single point with independent-particle optics (20 atoms, 72 k-points, 36-point k-mesh for the optics, 284 bands, k·p interpolation between the k-points): 5.9 min on 16 vCPUs (Intel Xeon).", "r²SCAN+rVV10 single point with independent-particle optics (20 atoms, 72 k-points, 1 k-point for the optics, 86 empty bands): 50 s on 16 vCPUs (Intel Xeon).", "Together these used 3.9 vCPU-hours."]}}